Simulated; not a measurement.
{"material": "amorphous SiO₂/largely crystalline HfO₂ with an oxide layer of 75% Nb and 25% Mg", "family": "dipole layers between amorphous silica and largely crystalline hafnia", "design": {"dopant": "Mg", "codopant": "Nb", "share": 75}, "added_cations_1e14_per_cm2": {"Mg": 1.81, "Nb": 5.44}, "method": "Learned potentials made this structure. NEP89 quenched the two films, and PET-MAD relaxed them, and then, with every mass set to 25 u, melted the middle of the stack at 5000 K, held it at 3200 K for 4.5 ps, cooled it to 1400 K in 9 ps and then to 100 K, and relaxed it. r²SCAN at 500 eV (PAW, Γ point, dipole correction) then relaxed it for up to 12 steps, towards 0.12 eV/Å. Atoms tagged 0 stayed where the potentials put them, and those tagged 2 moved as one body. The undoped stacks' and crystalline oxides' values were calculated beforehand in the DFT code, with the same PAW files. A threshold shift is the vacuum step of a blank, which is the same stack with a layer of HfO₂, less this stack's.", "check_against_measurements": "This method missed its check: for six elements, differences between mean shifts were 0.32 V off, where 0.25 was allowed and predicting no change gives 0.44. That supports a large change's direction, and not its size. The other quantities are unchecked. No measured shift was compared for Nb.", "limits": "There is no silicon channel, gate metal or fixed charge, and the layer was put at the interface by hand. The potentials have no explicit long-range electrostatics. PET-MAD's energies favour large dipoles more than r²SCAN's do, so it probably exaggerates differences between layers. The slab's free faces can set its gap. The melt's height is fixed by an assumed volume for each oxide, which the added thickness mostly repeats.", "note": "This is one small glass. Its step scatters from glass to glass by 0.6 to 1.2 V, depending on the layer, so only the mean of many is a prediction. A state's shares are as the DFT code divides it among the atoms, and another division would give other shares.", "zero_of_the_shifts": "The blank only adds HfO₂ to HfO₂, which should shift nothing, yet its vacuum step lies 0.26 ± 0.05 V from that of the stack with no layer, for an unknown cause. So the zero of these shifts is unsure by about that much, and those from the blank were mostly more negative than the measured ones. This layer's mean shift is negative from the blank and positive from the stack with no layer, so the calculation doesn't show which way it moves a threshold.", "threshold_shift_of_all_cells_V": {"mean": -0.23, "standard_error": 0.07, "cells": 128, "mean_from_the_stack_with_no_layer": 0.035}, "r2SCAN": {"vacuum_step_hafnia_less_silica_eV": -1.185, "slab_gap_eV": 3.636, "highest_filled_state_shares": {"Si": 0.03, "O": 0.95, "Hf": 0.0, "Mg": 0.01, "Nb": 0.0}, "lowest_empty_state_shares": {"Si": 0.0, "O": 0.31, "Hf": 0.07, "Mg": 0.0, "Nb": 0.61}, "threshold_shift_V": -0.063, "largest_force_left_eV_per_angstrom": 0.278, "dopants": {"Mg": {"effective_coordination_number": 3.48, "oxygen_bond_angstrom": 1.921, "share_of_its_oxygens_on_Si": 0.43, "share_of_its_oxygens_on_Hf": 0.29}, "Nb": {"effective_coordination_number": 4.54, "oxygen_bond_angstrom": 1.907, "share_of_its_oxygens_on_Si": 0.31, "share_of_its_oxygens_on_Hf": 0.5}}, "Si_O_Si_bridges": 42, "oxygens_on_one_Si": 12, "O_O_bonds": 0}, "structure_from_the_learned_potentials": {"cell_angstrom": [10.5, 10.5, 29.0], "elements": "Si O O O O O O Si O Si O O Si O Si Si O O O O O O O Si O Si Si Si O Si O O Si O Si O O O Si Si O O O O O O Si Si O O O O O O Si Si O O O O O Si Si O O O O Si O Si O Si Hf O O Hf O O Hf Hf Hf O O Hf O O Hf O O O O O O Hf Hf O O Hf O O O O O O O O Hf O O Hf O O Hf Hf O O Hf O O O O O O Hf O Hf O O O Hf O O O Hf Hf Hf Hf O O O O O Hf Hf O O O Mg O O Nb Nb Nb O Nb Mg O O Nb O O O O Nb O O O O O", "tags": "1110101010101110100110010101011000111110100101100001110011010011010000012111122211122211212122121112111211122212212212112221211112122121212122221111111111111111111111111", "positions_angstrom": [[3.923, 9.946, 12.354], [3.037, 9.342, 11.172], [9.314, 2.165, 18.227], [4.388, 4.452, 5.933], [4.378, 2.327, 14.587], [7.135, 4.186, 5.866], [2.747, 0.042, 13.367], [8.097, 5.47, 6.242], [4.793, 8.689, 15.643], [2.338, 1.19, 5.678], [6.384, 1.222, 9.719], [5.652, 2.505, 7.311], [5.536, 7.635, 9.51], [6.783, 6.618, 9.795], [8.943, 4.538, 11.333], [0.326, 8.301, 8.303], [9.713, 8.68, 11.922], [5.387, 7.601, 7.911], [7.51, 8.94, 6.844], [9.611, 6.014, 11.156], [6.165, 4.194, 14.499], [2.685, 3.723, 7.646], [7.8, 0.941, 7.435], [0.345, 2.084, 10.669], [9.202, 10.196, 5.289], [6.378, 10.476, 10.84], [0.176, 9.542, 5.62], [4.853, 3.688, 13.666], [9.549, 5.746, 5.541], [1.342, 0.979, 13.181], [8.31, 4.46, 12.8], [5.148, 8.707, 5.649], [6.307, 1.23, 8.082], [0.181, 9.492, 7.234], [2.591, 8.069, 10.282], [2.917, 0.381, 16.433], [9.791, 8.072, 9.502], [4.029, 2.196, 18.175], [7.304, 5.292, 8.98], [5.132, 10.328, 5.905], [7.848, 4.314, 10.145], [1.743, 5.409, 5.705], [5.978, 4.854, 8.147], [1.529, 1.774, 11.778], [0.517, 6.892, 7.512], [3.436, 1.962, 9.388], [5.876, 5.988, 16.906], [0.481, 6.482, 5.938], [0.49, 7.967, 5.153], [2.345, 2.781, 5.22], [3.814, 0.568, 5.36], [4.022, 7.29, 10.054], [1.831, 8.578, 8.953], [9.986, 3.314, 11.244], [2.765, 4.144, 6.075], [6.256, 7.944, 6.58], [1.465, 1.924, 14.502], [6.042, 9.072, 10.136], [8.501, 5.274, 7.817], [5.008, 0.511, 11.641], [6.557, 0.323, 5.242], [7.849, 10.387, 6.173], [9.407, 10.287, 11.813], [1.384, 7.281, 11.077], [1.267, 0.123, 5.048], [0.876, 2.498, 9.229], [5.297, 0.058, 7.531], [2.272, 2.344, 8.391], [1.971, 1.234, 7.261], [5.749, 4.013, 6.757], [7.004, 6.656, 5.962], [10.257, 7.464, 10.961], [9.819, 2.198, 23.517], [1.652, 9.232, 18.315], [6.936, 9.394, 18.276], [0.025, 5.583, 19.857], [9.69, 7.496, 19.913], [3.421, 3.947, 23.943], [1.978, 7.445, 22.422], [4.569, 5.695, 23.51], [2.763, 3.892, 18.613], [4.382, 7.494, 20.211], [1.692, 7.422, 20.19], [9.817, 5.697, 23.525], [5.819, 5.696, 21.925], [5.861, 0.445, 23.891], [0.233, 2.198, 19.821], [1.567, 2.104, 18.311], [8.669, 7.448, 23.952], [6.939, 0.422, 20.346], [8.672, 0.454, 23.952], [1.698, 0.433, 20.287], [8.67, 3.946, 23.947], [4.568, 9.192, 23.515], [0.274, 9.256, 19.803], [0.568, 9.19, 21.94], [6.967, 6.661, 15.877], [8.027, 3.761, 18.522], [6.001, 7.012, 18.171], [0.612, 3.949, 23.89], [4.44, 0.434, 20.019], [9.52, 3.853, 20.072], [6.894, 4.002, 20.22], [3.096, 9.194, 22.128], [7.036, 7.492, 20.284], [9.385, 9.401, 18.288], [2.69, 8.886, 15.704], [8.348, 2.198, 22.128], [0.612, 0.447, 23.89], [7.234, 7.447, 22.418], [1.613, 3.902, 20.31], [3.421, 7.445, 23.942], [9.82, 9.196, 23.527], [8.2, 7.685, 18.492], [8.347, 9.199, 22.141], [3.093, 5.696, 22.126], [8.179, 0.498, 18.756], [0.575, 2.196, 21.934], [6.815, 2.043, 18.331], [4.075, 9.138, 18.347], [0.567, 5.7, 21.938], [3.1, 2.194, 22.133], [5.862, 3.952, 23.89], [5.45, 2.201, 19.789], [3.421, 0.443, 23.946], [5.618, 9.154, 19.798], [1.021, 5.193, 18.202], [10.315, 0.341, 13.093], [9.654, 0.486, 20.191], [7.235, 0.448, 22.424], [8.836, 5.649, 18.413], [8.346, 5.698, 22.137], [5.861, 7.442, 23.886], [5.452, 5.686, 19.799], [7.232, 3.948, 22.418], [2.926, 0.464, 18.639], [4.568, 2.195, 23.522], [9.488, 7.411, 16.708], [5.822, 2.202, 21.94], [3.648, 5.78, 18.618], [0.611, 7.448, 23.9], [5.822, 9.191, 21.933], [1.983, 3.945, 22.417], [1.984, 0.444, 22.419], [2.85, 7.493, 14.248], [2.729, 3.81, 16.461], [5.044, 9.044, 13.064], [4.635, 2.315, 10.729], [6.249, 4.657, 17.779], [5.146, 3.34, 12.174], [2.983, 7.596, 18.772], [2.928, 2.155, 15.711], [7.737, 5.25, 14.424], [9.97, 0.685, 10.578], [9.538, 8.213, 15.077], [10.226, 5.477, 16.694], [1.048, 5.534, 15.266], [2.516, 7.296, 16.839], [6.143, 8.232, 14.459], [4.35, 3.92, 20.018], [7.753, 10.458, 11.719], [4.529, 5.819, 16.081], [6.473, 6.729, 13.478], [2.81, 5.846, 15.125], [8.655, 4.526, 15.836], [7.841, 9.134, 14.776], [9.23, 6.728, 14.08], [3.532, 4.639, 13.825], [0.723, 9.046, 15.085]]}, "structure_after_r2SCAN": {"cell_angstrom": [10.5, 10.5, 29.0], "elements": "Si O O O O O O Si O Si O O Si O Si Si O O O O O O O Si O Si Si Si O Si O O Si O Si O O O Si Si O O O O O O Si Si O O O O O O Si Si O O O O O Si Si O O O O Si O Si O Si Hf O O Hf O O Hf Hf Hf O O Hf O O Hf O O O O O O Hf Hf O O Hf O O O O O O O O Hf O O Hf O O Hf Hf O O Hf O O O O O O Hf O Hf O O O Hf O O O Hf Hf Hf Hf O O O O O Hf Hf O O O Mg O O Nb Nb Nb O Nb Mg O O Nb O O O O Nb O O O O O", "tags": "1110101010101110100110010101011000111110100101100001110011010011010000012111122211122211212122121112111211122212212212112221211112122121212122221111111111111111111111111", "positions_angstrom": [[3.778, 9.977, 12.434], [2.967, 9.288, 11.242], [8.307, 1.907, 18.42], [4.388, 4.452, 5.933], [4.005, 2.378, 15.039], [7.135, 4.186, 5.866], [2.573, 0.113, 13.359], [8.097, 5.47, 6.242], [4.186, 8.624, 15.876], [2.338, 1.19, 5.678], [6.342, 1.193, 9.725], [5.652, 2.505, 7.311], [5.502, 7.62, 9.513], [6.749, 6.602, 9.802], [8.835, 4.576, 11.359], [0.326, 8.301, 8.303], [9.693, 8.728, 11.842], [5.387, 7.601, 7.911], [7.51, 8.94, 6.844], [9.51, 6.051, 11.207], [5.636, 4.338, 14.42], [2.685, 3.723, 7.646], [7.8, 0.941, 7.435], [0.282, 2.158, 10.694], [9.202, 10.196, 5.289], [6.321, 10.448, 10.848], [0.176, 9.542, 5.62], [4.292, 3.599, 13.873], [9.549, 5.746, 5.541], [1.202, 1.064, 13.233], [8.01, 4.552, 12.739], [5.148, 8.707, 5.649], [6.307, 1.23, 8.082], [0.181, 9.492, 7.234], [2.551, 8.048, 10.301], [2.108, 0.222, 16.621], [9.755, 8.035, 9.457], [3.053, 2.011, 18.186], [7.296, 5.296, 8.972], [5.132, 10.328, 5.905], [7.81, 4.297, 10.121], [1.743, 5.409, 5.705], [5.978, 4.854, 8.147], [1.423, 1.877, 11.842], [0.517, 6.892, 7.512], [3.449, 1.902, 9.338], [5.236, 5.609, 16.903], [0.481, 6.482, 5.938], [0.49, 7.967, 5.153], [2.345, 2.781, 5.22], [3.814, 0.568, 5.36], [3.986, 7.279, 10.046], [1.813, 8.594, 8.97], [9.899, 3.373, 11.293], [2.765, 4.144, 6.075], [6.256, 7.944, 6.58], [1.257, 1.895, 14.616], [6.013, 9.04, 10.148], [8.501, 5.274, 7.817], [4.942, 0.426, 11.652], [6.557, 0.323, 5.242], [7.849, 10.387, 6.173], [9.358, 10.321, 11.793], [1.326, 7.235, 11.037], [1.267, 0.123, 5.048], [0.893, 2.55, 9.269], [5.297, 0.058, 7.531], [2.272, 2.344, 8.391], [1.971, 1.234, 7.261], [5.749, 4.013, 6.757], [7.004, 6.656, 5.962], [10.204, 7.472, 10.941], [8.706, 2.001, 23.717], [0.633, 9.028, 18.545], [5.895, 9.083, 18.503], [-1.001, 5.367, 20.033], [8.608, 7.273, 20.124], [2.308, 3.749, 24.144], [0.865, 7.248, 22.622], [3.456, 5.498, 23.71], [1.725, 3.742, 18.784], [3.316, 7.338, 20.371], [0.627, 7.198, 20.363], [8.704, 5.5, 23.726], [4.706, 5.499, 22.125], [4.748, 0.248, 24.091], [-0.808, 1.971, 20.026], [0.587, 1.942, 18.554], [7.556, 7.251, 24.152], [5.85, 0.2, 20.538], [7.559, 0.257, 24.152], [0.605, 0.231, 20.468], [7.557, 3.748, 24.147], [3.454, 8.995, 23.716], [-0.789, 9.032, 19.998], [-0.545, 8.993, 22.14], [6.284, 6.625, 16.119], [7.037, 3.506, 18.705], [5.252, 6.35, 18.386], [-0.501, 3.751, 24.09], [3.341, 0.281, 20.155], [8.503, 3.628, 20.292], [5.8, 3.846, 20.33], [1.983, 8.997, 22.328], [5.92, 7.295, 20.489], [8.36, 9.176, 18.446], [2.125, 8.75, 15.869], [7.235, 2.001, 22.328], [-0.501, 0.25, 24.09], [6.121, 7.25, 22.618], [0.559, 3.735, 20.503], [2.307, 7.248, 24.142], [8.706, 8.999, 23.727], [7.209, 7.375, 18.641], [7.234, 9.002, 22.341], [1.98, 5.498, 22.327], [7.138, 0.242, 18.947], [-0.538, 1.999, 22.134], [5.788, 1.795, 18.573], [3.073, 8.92, 18.492], [-0.546, 5.503, 22.138], [1.986, 1.997, 22.333], [4.748, 3.755, 24.09], [4.415, 2.004, 19.978], [2.308, 0.246, 24.146], [4.57, 8.987, 20.008], [0.102, 5.062, 18.393], [10.206, 0.379, 13.091], [8.564, 0.255, 20.394], [6.122, 0.251, 22.624], [7.9, 5.385, 18.583], [7.233, 5.501, 22.337], [4.747, 7.245, 24.086], [4.357, 5.545, 20.053], [6.119, 3.751, 22.618], [1.856, 0.263, 18.781], [3.454, 1.998, 23.723], [8.865, 7.191, 17.014], [4.708, 2.005, 22.14], [2.676, 5.604, 18.79], [-0.502, 7.25, 24.1], [4.709, 8.994, 22.133], [0.87, 3.748, 22.618], [0.871, 0.247, 22.619], [2.266, 7.393, 14.392], [1.905, 3.723, 16.646], [4.775, 9.144, 13.347], [4.486, 2.224, 10.799], [5.742, 4.134, 17.288], [4.518, 3.058, 12.426], [1.933, 7.401, 18.916], [2.509, 2.08, 16.086], [7.25, 5.336, 14.297], [9.91, 0.755, 10.571], [8.96, 8.198, 15.487], [9.55, 5.323, 16.754], [0.381, 5.451, 15.34], [1.727, 7.168, 16.96], [5.648, 8.226, 14.804], [3.294, 3.696, 20.158], [7.699, 10.457, 11.719], [3.81, 5.656, 16.217], [6.018, 6.858, 13.623], [2.145, 5.71, 15.196], [8.136, 4.57, 15.643], [7.267, 9.158, 15.277], [8.639, 6.928, 14.225], [2.919, 4.493, 13.947], [0.123, 8.994, 15.328]]}, "run_times": ["melt and quench of 2 cells with the learned potential PET-MAD, 64 runs (169 atoms): 3,470 to 7,090 s each on 4 vCPUs (AMD EPYC, Intel Xeon).", "r²SCAN relaxation, 128 runs (169 atoms): 114 to 1,054 s each on 16 vCPUs (AMD EPYC, Intel Xeon).", "HSE06 single point, 4 runs (169 atoms): 475 to 845 s each on 16 vCPUs (AMD EPYC, Intel Xeon)."]}